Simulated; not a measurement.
{"formula": "NaMgIn(SO4)3", "space_group": "R3c", "property": "Bader charges", "method": {"name": "r²SCAN, with Bader's analysis of the density", "program": "our DFT code", "known_error": "In our tests on over 100 crystals, our DFT code's and VASP's mean charges of an element differed by 0.01 e in the median, and by about 0.3 e at most, in perchlorates, where our DFT code's match a calculation with all the electrons."}, "notes": ["Sites are numbered by element in the order of the structure's list, and are given only where an element's atoms differ by 0.05 e or more.", "A Bader charge is not an oxidation state: in a salt it's usually smaller, and in an alloy it also counts how the atoms share the space.", "Our own script averages the atoms' charges, and gives any maximum of the density on a bond between two like atoms of a non-metal or metalloid to those atoms.", "The remaining notes are on the crystal's structure and ground state.", "The gap in r²SCAN is typically 20 to 30% too narrow, by our tests."], "values": {"mean_charges_e": {"Na": 0.92, "Mg": 1.81, "In": 2.18, "S": 4.15, "O": -1.45}, "charges_of_unlike_sites_e": {"O1": -1.42, "O2": -1.47, "O3": -1.42, "O4": -1.47}, "mean_basin_volumes_Å3": {"Na": 9.5, "Mg": 4.8, "In": 11.2, "S": 3.4, "O": 16.6}}, "structure": {"cell": {"a": 8.697, "c": 22.217}, "sites": [["Na", "6a", 0, 0, -0.0007], ["Mg", "6a", 0, 0, 0.1443], ["In", "6a", 0, 0, 0.3486], ["S", "18b", 0.0037, 0.3004, 0.2468], ["O", "18b", 0.0043, 0.1859, 0.9132], ["O", "18b", 0.0028, 0.2001, 0.1942], ["O", "18b", 0.1303, 0.4476, 0.9704], ["O", "18b", 0.1677, 0.4731, 0.2485]], "relaxed_in": "r²SCAN", "starting_structure": "a calculated one from the Materials Project"}, "ground_state": {"method": "r²SCAN", "program": "our DFT code", "energy_above_hull_meV_per_atom": 0, "magnetic_order": "none"}, "notes_on_the_results": {"notes": ["The basins leave out 3% of the cell, where the density is under 0.001 electrons per bohr³."]}, "run_times": {"this_property": ["Our DFT code, r²SCAN single point with Bader charges (36 atoms, 108 k-points): 30 s on 16 vCPUs (Intel Xeon)."]}}